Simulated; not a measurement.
{"formula": "Sr2Al(CO3)F5", "space_group": "P2_1/c", "property": "band gap under pressure", "method": {"name": "r²SCAN, from cells of slightly less and more volume with the shape and atoms relaxed, at 0 K", "program": "dft", "known_error": "In our tests of r²SCAN on nine mostly stiff crystals without moments, the gap's dE/d ln V was on average 1.0 eV from the measured one and its dE/dP 7 meV per GPa, though a soft crystal's error per GPa can be many times that."}, "notes": ["The remaining notes are on the crystal's structure and ground state.", "The gap in r²SCAN is typically 20 to 30% too narrow, by our tests."], "caution": "Some of these results are doubtful; see the notes after them.", "structure": {"cell": {"a": 5.466, "b": 8.672, "c": 13.449, "beta": 105.09}, "sites": [["Sr", "4e", 0.1936, 0.1099, 0.4023], ["Sr", "4e", 0.1949, 0.6394, 0.4112], ["Al", "4e", 0.3016, 0.6286, 0.6685], ["C", "4e", 0.3254, 0.1254, 0.6403], ["O", "4e", 0.0905, 0.1214, 0.589], ["O", "4e", 0.3808, 0.1298, 0.7391], ["O", "4e", 0.4971, 0.1247, 0.5906], ["F", "4e", 0.0115, 0.1285, 0.9304], ["F", "4e", 0.1706, 0.7251, 0.2336], ["F", "4e", 0.1762, 0.0277, 0.2266], ["F", "4e", 0.3884, 0.722, 0.0893], ["F", "4e", 0.4086, 0.0073, 0.0869]], "relaxed_in": "r²SCAN", "starting_structure": "a measured one from the Crystallography Open Database"}, "values": {"gap_slope_with_pressure_meV_per_GPa": null, "gap_slope_with_log_volume_eV": null, "least_direct_gap_slope_with_log_volume_eV": -6.57, "hydrostatic_bulk_modulus_GPa": 65.0}, "ground_state": {"method": "r²SCAN", "program": "dft", "energy_above_hull_meV_per_atom": 0, "band_gap_eV": 6.36, "magnetic_order": "none"}, "notes_on_the_results": {"notes": ["With 2% less and more volume (steps of 0.02 in ln V), and the shape and atoms relaxed, the pressure changes by +1.35 and −1.25 GPa, which is a bulk modulus of 65.0 GPa. Each 1% of volume changes a by 0.15%, b by 0.57% and c by 0.32%, and the angles too.", "The r²SCAN gap changes by +96 meV when squeezed and by −131 meV when stretched. Those make no single slope, as the bottom of the conduction bands moves to another k-point when squeezed. The squeezed side alone gives a dE/d ln V of −4.80 eV and the stretched side −6.56, and neither counts as a result.", "The least direct gap changes by +132 meV when squeezed and by −131 meV when stretched, so its dE/d ln V is −6.57 eV and its dE/dP is 101.2 meV per GPa."]}, "run_times": {"this_property": ["r²SCAN relaxation in a fixed cell, 7 runs (48 atoms, 72 k-points): from 47 s (3 steps) to 2.1 min (5 steps) on 16 vCPUs (AMD EPYC), summing to 9.6 min.", "r²SCAN single point with band energies, 3 runs (48 atoms): from 25 s (16 k-points, bands at 32 k-points) to 32 s (20 k-points, bands at 32 k-points) on 16 vCPUs (AMD EPYC), summing to 83 s.", "Together these used 2.9 vCPU-hours."]}}